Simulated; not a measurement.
{"material": "amorphous Al₀.₇Zr₀.₃O₁.₆₅ on 4H-SiC", "family": "amorphous insulators on GaN and silicon carbide", "design": {"channel": "4H-SiC", "host": "Al", "guest": "Zr", "share": 0.3, "nitrogen": 0}, "what": "one cell of amorphous Al₀.₇Zr₀.₃O₁.₆₅", "formula": "Al30Zr13O71", "method": "Quenched from the melt with the learned potential PET-MAD, which also gave the vibrations, and relaxed with its cell in r²SCAN (our DFT code). The gap with vibrations is from one snapshot, so its difference from the gap at rest is noisy. A gap is at Γ. It passes over one filled level for every 20 anions, and up to as many empty ones that are spread over fewer than ten atoms. The optical permittivity is from r²SCAN in VASP.", "check_against_measurements": {"summary": "Barriers for holes were compared with 18 photoemission values from three groups, mostly of simple oxides on GaN. A change of insulator within one group's values was 0.63 eV off, against 1.03 eV for predicting no change, but among the metal oxides alone it was hardly better than predicting no change. Barriers for electrons failed the same check (1.6 eV off, no better than no change), and oxynitrides, the interface's own dipole and the other properties are unchecked.", "properties": {"barrier for holes": {"bar": "missed, with an error in a change of 0.63 eV, where 0.5 was allowed and predicting no change gives 1.03", "least_change_taken_as_resolved": "0.65 eV"}}, "failed": {"barrier for electrons": "an error in a change of 1.63 eV, against a bar of 0.50 and 1.60 for predicting no change"}}, "known_limit": "Against 12 measured cases on GaN and SiC, ten of this method's conduction edges were within about 0.8 eV, as often high as low. MgO's was about 3 eV too low, and that of an oxide of Al and Ti 1.5 eV too high. So a change in the barrier for electrons between insulators was no better than predicting none.", "caveats": ["By our own rule, a cell is partly crystallised if its cations' strongest Bragg peak is over half a perfect crystal's. Glassy ones have 0.15 to 0.4 of it, and some lie between.", "The hybrid's gaps of these glasses can miss those of real films by about 2 eV either way. Silica's is 9.9 eV against a measured 8.9 (Afanas'ev and Stesmans, 2000), and MgO's barriers on GaN are 2.3 eV for holes and 0.1 for electrons, against a measured 1.2 and 2.8 (Supardan and colleagues, 2019)."], "quench_ps": 14.1, "partly_crystallised": false, "density_g_cm3": 3.797, "optical_permittivity_zz": 3.287, "gap_ev": {"r2scan": 4.538, "hse06": 5.652, "dielectric_dependent_pbe0": 6.954, "dielectric_dependent_pbe0_with_vibrations": 6.768}, "cations": {"Al": {"anions_around": 4.5, "median_bond_angstrom": 1.799}, "Zr": {"anions_around": 6.385, "median_bond_angstrom": 2.13}}, "largest_force_left_ev_angstrom": 0.046, "structure_from_learned_potential": {"lattice_angstrom": [[11.103, 0.0, 0.0], [0.0, 11.103, 0.0], [0.0, 0.0, 11.103]], "sites_fractional": [["O", 0.1021, 0.5062, 0.0481], ["O", 0.1545, 0.241, 0.4191], ["O", 0.7293, 0.9922, 0.2202], ["Al", 0.4847, 0.4921, 0.502], ["O", 0.9884, 0.9961, 0.821], ["Zr", 0.5006, 0.1897, 0.0454], ["Al", 0.4172, 0.941, 0.0093], ["O", 0.9893, 0.8179, 0.4208], ["Zr", 0.5423, 0.1761, 0.5598], ["Zr", 0.1346, 0.1952, 0.6055], ["O", 0.7595, 0.6988, 0.9426], ["O", 0.5087, 0.8351, 0.5537], ["O", 0.0975, 0.3966, 0.5949], ["O", 0.638, 0.0397, 0.4412], ["O", 0.7513, 0.5392, 0.6438], ["Zr", 0.3461, 0.7827, 0.2478], ["Al", 0.6998, 0.1274, 0.3145], ["Zr", 0.862, 0.0707, 0.7185], ["O", 0.1607, 0.0197, 0.4926], ["Al", 0.2744, 0.7566, 0.8266], ["O", 0.8831, 0.7827, 0.7355], ["Al", 0.1004, 0.7132, 0.458], ["Al", 0.9471, 0.5356, 0.2806], ["Al", 0.4475, 0.5421, 0.9073], ["O", 0.0598, 0.5787, 0.3893], ["O", 0.2784, 0.2781, 0.6765], ["O", 0.7552, 0.788, 0.5196], ["O", 0.5919, 0.1781, 0.203], ["Al", 0.6733, 0.6617, 0.5865], ["O", 0.4248, 0.6899, 0.857], ["O", 0.6486, 0.2703, 0.4007], ["O", 0.3642, 0.9405, 0.3451], ["Al", 0.6334, 0.8672, 0.1894], ["O", 0.8745, 0.1745, 0.8863], ["O", 0.4457, 0.6391, 0.2418], ["O", 0.6395, 0.2249, 0.928], ["Zr", 0.233, 0.4645, 0.7046], ["O", 0.9647, 0.0349, 0.3126], ["Al", 0.8666, 0.7441, 0.0615], ["O", 0.5451, 0.3634, 0.5957], ["O", 0.756, 0.3469, 0.75], ["Al", 0.7503, 0.8039, 0.8173], ["O", 0.5898, 0.8073, 0.3277], ["O", 0.3575, 0.4316, 0.8356], ["O", 0.8353, 0.2222, 0.2978], ["Zr", 0.2365, 0.3905, 0.9927], ["Al", 0.4069, 0.4873, 0.1956], ["Al", 0.1519, 0.9684, 0.849], ["Al", 0.7796, 0.2981, 0.8987], ["O", 0.9081, 0.902, 0.0579], ["O", 0.1231, 0.0446, 0.9866], ["O", 0.2653, 0.4605, 0.2627], ["Al", 0.9083, 0.8072, 0.5764], ["O", 0.5988, 0.4978, 0.8658], ["Al", 0.5206, 0.2958, 0.2923], ["Al", 0.3323, 0.1747, 0.7848], ["O", 0.5308, 0.0273, 0.9463], ["O", 0.3841, 0.0682, 0.5435], ["O", 0.421, 0.2266, 0.392], ["O", 0.1946, 0.6166, 0.7942], ["O", 0.3052, 0.8976, 0.9102], ["O", 0.9954, 0.6795, 0.9552], ["O", 0.4342, 0.3287, 0.1478], ["O", 0.6066, 0.598, 0.4541], ["Al", 0.0273, 0.7008, 0.7718], ["Al", 0.9616, 0.0585, 0.9663], ["O", 0.487, 0.8529, 0.1204], ["O", 0.6234, 0.5334, 0.1064], ["O", 0.2113, 0.0755, 0.7442], ["O", 0.6358, 0.7493, 0.7257], ["O", 0.4803, 0.1429, 0.7442], ["Zr", 0.3363, 0.8929, 0.5323], ["O", 0.1472, 0.2671, 0.0957], ["Al", 0.0924, 0.6589, 0.0863], ["O", 0.9637, 0.2148, 0.6554], ["Zr", 0.6361, 0.617, 0.2707], ["O", 0.3652, 0.5232, 0.0423], ["O", 0.7372, 0.7488, 0.1664], ["Zr", 0.292, 0.1065, 0.3665], ["O", 0.5107, 0.5786, 0.6477], ["O", 0.9287, 0.127, 0.1068], ["O", 0.3238, 0.2133, 0.9422], ["Zr", 0.1737, 0.4309, 0.4041], ["O", 0.9653, 0.5462, 0.7692], ["Al", 0.9976, 0.5003, 0.92], ["O", 0.7303, 0.9642, 0.8262], ["O", 0.6857, 0.1238, 0.6715], ["Al", 0.7081, 0.5469, 0.9744], ["O", 0.368, 0.0624, 0.1059], ["Al", 0.481, 0.7265, 0.7058], ["O", 0.8762, 0.3921, 0.4881], ["O", 0.1283, 0.8206, 0.808], ["O", 0.5068, 0.4492, 0.3302], ["O", 0.2097, 0.7465, 0.142], ["O", 0.0438, 0.7098, 0.605], ["Al", 0.8829, 0.9944, 0.1839], ["Al", 0.6309, 0.4512, 0.7085], ["Al", 0.6316, 0.8796, 0.4616], ["Al", 0.2233, 0.1264, 0.0743], ["O", 0.2488, 0.7589, 0.422], ["Al", 0.6145, 0.0858, 0.8206], ["O", 0.115, 0.3905, 0.8549], ["O", 0.923, 0.9737, 0.5724], ["Zr", 0.0229, 0.2139, 0.2381], ["O", 0.8385, 0.4407, 0.9626], ["O", 0.9573, 0.6562, 0.1752], ["O", 0.3163, 0.486, 0.5223], ["Zr", 0.903, 0.4139, 0.6545], ["Al", 0.0161, 0.9701, 0.4417], ["O", 0.0162, 0.3912, 0.275], ["O", 0.7905, 0.5001, 0.2965], ["Al", 0.785, 0.3543, 0.3714], ["O", 0.3342, 0.7908, 0.6809], ["O", 0.176, 0.0966, 0.2296]]}, "structure_after_r2scan": {"lattice_angstrom": [[10.844, -0.084, -0.078], [-0.084, 11.245, -0.079], [-0.078, -0.079, 11.234]], "sites_fractional": [["O", 0.1022, 0.5093, 0.047], ["O", 0.1446, 0.2427, 0.4178], ["O", 0.7278, 0.9914, 0.2214], ["Al", 0.4822, 0.488, 0.5017], ["O", 0.9798, 0.9886, 0.8263], ["Zr", 0.5034, 0.1899, 0.048], ["Al", 0.4159, 0.9414, 0.0115], ["O", 0.9961, 0.8232, 0.4205], ["Zr", 0.5454, 0.1751, 0.56], ["Zr", 0.1357, 0.1982, 0.6044], ["O", 0.7579, 0.7003, 0.9384], ["O", 0.5176, 0.8623, 0.5455], ["O", 0.1034, 0.3994, 0.6002], ["O", 0.6503, 0.0444, 0.4404], ["O", 0.745, 0.5344, 0.6363], ["Zr", 0.3507, 0.7825, 0.2558], ["Al", 0.7035, 0.1291, 0.3145], ["Zr", 0.8627, 0.0702, 0.7182], ["O", 0.1592, 0.028, 0.4935], ["Al", 0.2752, 0.7587, 0.8223], ["O", 0.8816, 0.7789, 0.7275], ["Al", 0.1038, 0.7146, 0.4544], ["Al", 0.945, 0.5382, 0.273], ["Al", 0.448, 0.5382, 0.9237], ["O", 0.0578, 0.5836, 0.3822], ["O", 0.2816, 0.2792, 0.6826], ["O", 0.7608, 0.788, 0.5109], ["O", 0.5947, 0.1788, 0.2046], ["Al", 0.685, 0.6646, 0.58], ["O", 0.423, 0.6832, 0.8708], ["O", 0.6536, 0.2714, 0.4017], ["O", 0.361, 0.943, 0.3479], ["Al", 0.6326, 0.8657, 0.1884], ["O", 0.877, 0.1764, 0.8838], ["O", 0.4434, 0.6336, 0.2441], ["O", 0.6409, 0.2245, 0.9286], ["Zr", 0.2531, 0.4671, 0.6993], ["O", 0.9643, 0.0368, 0.3117], ["Al", 0.8654, 0.7461, 0.0595], ["O", 0.545, 0.3591, 0.5928], ["O", 0.7557, 0.3508, 0.7518], ["Al", 0.75, 0.8017, 0.812], ["O", 0.5883, 0.8075, 0.3254], ["O", 0.3561, 0.4303, 0.8463], ["O", 0.8385, 0.2248, 0.2959], ["Zr", 0.2287, 0.3879, 0.9887], ["Al", 0.4001, 0.4804, 0.2031], ["Al", 0.1485, 0.9663, 0.8468], ["Al", 0.7817, 0.2998, 0.897], ["O", 0.907, 0.9002, 0.0596], ["O", 0.1239, 0.0443, 0.9839], ["O", 0.2599, 0.4511, 0.2713], ["Al", 0.9149, 0.81, 0.5734], ["O", 0.5985, 0.4987, 0.8673], ["Al", 0.5222, 0.2945, 0.2944], ["Al", 0.3311, 0.1743, 0.7883], ["O", 0.5329, 0.0269, 0.9494], ["O", 0.3835, 0.0742, 0.5453], ["O", 0.4228, 0.2238, 0.3921], ["O", 0.1961, 0.6175, 0.7819], ["O", 0.3017, 0.8947, 0.9115], ["O", 0.0009, 0.6831, 0.953], ["O", 0.4354, 0.3264, 0.1523], ["O", 0.5903, 0.6083, 0.4628], ["Al", 0.0296, 0.6978, 0.7613], ["Al", 0.96, 0.0617, 0.9659], ["O", 0.4828, 0.8528, 0.1216], ["O", 0.6253, 0.5384, 0.1052], ["O", 0.206, 0.077, 0.7456], ["O", 0.6343, 0.7386, 0.7161], ["O", 0.4795, 0.1399, 0.746], ["Zr", 0.3468, 0.8957, 0.539], ["O", 0.1405, 0.2661, 0.0911], ["Al", 0.094, 0.6596, 0.0854], ["O", 0.9637, 0.2152, 0.6561], ["Zr", 0.6334, 0.6178, 0.2718], ["O", 0.3604, 0.5166, 0.0518], ["O", 0.7352, 0.7483, 0.1653], ["Zr", 0.2891, 0.1049, 0.369], ["O", 0.4839, 0.5551, 0.6625], ["O", 0.9249, 0.1242, 0.106], ["O", 0.3224, 0.2132, 0.9441], ["Zr", 0.1608, 0.4301, 0.4071], ["O", 0.9586, 0.55, 0.7684], ["Al", 0.9979, 0.5064, 0.9166], ["O", 0.7244, 0.9584, 0.818], ["O", 0.6884, 0.1263, 0.6764], ["Al", 0.7107, 0.5484, 0.9744], ["O", 0.3696, 0.0637, 0.1038], ["Al", 0.48, 0.6997, 0.7241], ["O", 0.8869, 0.3924, 0.4885], ["O", 0.1296, 0.823, 0.7892], ["O", 0.5096, 0.4473, 0.3331], ["O", 0.2103, 0.7469, 0.151], ["O", 0.0417, 0.7048, 0.5968], ["Al", 0.8836, 0.9933, 0.1822], ["Al", 0.6255, 0.4499, 0.7098], ["Al", 0.6408, 0.8865, 0.4537], ["Al", 0.2238, 0.1299, 0.073], ["O", 0.2576, 0.7579, 0.4284], ["Al", 0.6129, 0.0834, 0.8225], ["O", 0.107, 0.3945, 0.8531], ["O", 0.9247, 0.974, 0.5727], ["Zr", 0.0233, 0.2165, 0.2361], ["O", 0.8396, 0.4435, 0.9628], ["O", 0.9535, 0.6545, 0.1687], ["O", 0.3138, 0.4812, 0.5158], ["Zr", 0.9056, 0.4134, 0.6556], ["Al", 0.0146, 0.9748, 0.4405], ["O", 0.0078, 0.3937, 0.2702], ["O", 0.7871, 0.503, 0.3037], ["Al", 0.792, 0.3559, 0.3714], ["O", 0.3536, 0.7884, 0.6855], ["O", 0.1782, 0.1027, 0.2263]]}, "run_times": ["r²SCAN and HSE06 on the channel's crystal in our DFT code (8 atoms): 8 s on 16 vCPUs (Intel Xeon).", "melt, quench and vibrations of the glass with PET-MAD, 6 runs (114 atoms): 2,028 to 2,134 s each on 4 vCPUs (AMD EPYC).", "r²SCAN relaxation of the glass in our DFT code, 6 runs (114 atoms): 77 to 222 s each on 16 vCPUs (AMD EPYC, Intel Xeon).", "levels of the glass in our DFT code, once with HSE06 and twice with dielectric-dependent PBE0, 6 runs (114 atoms): 200 to 488 s each on 16 vCPUs (AMD EPYC, Intel Xeon).", "melt and quench of the insulator on the channel with PET-MAD, 10 runs (286 atoms): 795 to 2,167 s each on 16 vCPUs (AMD EPYC, Intel Xeon).", "r²SCAN relaxation of the stack in our DFT code, 10 runs (382 atoms): 193 to 562 s each on 16 vCPUs (AMD EPYC, Intel Xeon)."]}